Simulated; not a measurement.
{"formula": "NpSi", "space_group": "Pnma", "property": "optical response and colour of a metal", "method": {"name": "r²SCAN", "program": "dft", "known_error": "In our tests on 21 metals, its reflectance near 633 nm missed the measured one by 4 percentage points in the median, but by 19 to 28 in copper, TiN and AuAl₂, and in an earlier test by 38 in VN."}, "notes": ["The spectrum is that of independent particles, without local fields or spin–orbit coupling. The free electrons' damping isn't calculated, but taken as 0.1 eV. The transitions between bands are smeared by 0.1 eV, and their lifetimes, which would smooth peaks and dips, are left out.", "A reflectance is a flat surface's at normal incidence, and the colour is that of its mirror reflection in daylight. They and ε are means over polarisations. The film is free-standing and has that mean ε, and the sunlight is AM1.5G. The sphere is far smaller than the wavelength, and a value for a range is a mean over photon energy.", "The lowest plasmon is taken as the first energy at which ε₁ rises through zero with an ε₂ under 2, or under 5 if that zero is sharp. The strongest peak of energy loss can lie far higher. Over 8 eV ε₁ often grazes zero, so the plasmon can be many eV wide, and another zero could have counted. Its energy hasn't been tested against measurement.", "The remaining notes are on the crystal's structure and ground state.", "A partly filled 5f shell has several states in r²SCAN, and a calculation can end in one that is up to 0.1 eV per atom above the lowest, with another gap and another ranking of the magnetic orders. In our tests, r²SCAN's volumes for metals with moments on uranium, plutonium or americium ran from 6% too small to 15% too large.", "The ground state's moments on neptunium are the spins alone, without the orbital moments that spin–orbit coupling brings. The real moments on neptunium, and their order, may be quite different, and in many such metals they vanish.", "DFT can miss strong correlation in the 5f bands of neptunium, so the real states at the Fermi level may be quite different.", "r²SCAN can give a metal moments that are too large, or that the real one lacks, and can choose the wrong order."], "caution": "Some of these results are doubtful; see the notes after them.", "values": {"unscreened_plasma_energy_of_free_electrons_eV": 2.77, "least_unscreened_plasma_energy_over_polarisations_eV": 2.42, "polarisation_of_plasmon_and_onset": "along b", "lowest_plasmon_eV": 14.84, "interband_onset_eV": null, "reflectance_percent": {"450 nm": 44, "550 nm": 45, "633 nm": 45, "650 nm": 46}, "permittivity_at_633_nm": {"ε1": 6.6, "ε2": 16}, "interband_ε2": {"0.5 eV": 29, "0.75 eV": 26, "1 eV": 22, "1.25 eV": 20, "1.5 eV": 18, "2 eV": 16, "3 eV": 14, "5 eV": 9.8}, "colour_CIELAB": {"L*": 73, "a*": 0, "b*": 0, "C*": 1}, "sunlight_absorbed_by_an_opaque_piece_percent": 52, "daylight_through_a_10_nm_film_percent": 28, "width_of_hyperbolic_range_eV": 0.0, "absorption_of_a_small_sphere_in_water_um2_per_um3": {"400 to 700 nm": 12, "700 to 1350 nm": 5.5}, "mean_interband_ε2_from_800_to_2500_nm": 23}, "structure": {"cell": {"a": 8.048, "b": 3.882, "c": 5.787}, "sites": [["Np", "4c", 0.1772, 0.25, 0.1073], ["Si", "4c", 0.0334, 0.25, 0.6189]], "relaxed_in": "r²SCAN", "starting_structure": "a measured one from the Crystallography Open Database"}, "ground_state": {"method": "r²SCAN", "program": "dft", "energy_above_hull_meV_per_atom": 0, "magnetic_order": "ferromagnetic", "kind_of_order_is_decided_in_this_method": false}, "notes_on_the_results": {"notes": ["The free electrons' plasma energy is 2.77 eV (2.5 along a, 3.3 along b and 2.4 along c). The plasmon is given for light polarised along b, where the crystal conducts best. That polarisation's ε₁ first rises through zero at 0.67 eV, but with an ε₂ of 33 that is too damped to count as a plasmon. The lowest zero that is sharp, or has little loss, is the plasmon at 14.84 eV.", "For light polarised along b, the ε₂ of the transitions between bands is already over 1 at 0.3 eV, the lowest energy that is looked at, so no onset is given. A clear window, in which it stays under 1 just above the plasmon, is looked for only where the plasmon lies under 5 eV.", "At 633 nm, depending on the polarisation, it reflects 43% along a, 49% along b and 44% along c, a contrast of 6 points.", "The absorption of a small sphere of it in water has no strong, clear peak between 0.5 and 5 eV, but rises to 49 μm² per μm³ by 5 eV. The sphere's plasmon needs ε₁ near −3.5 and a small ε₂.", "From 3.47 eV to 5.15 eV, ε₁ is negative for one polarisation and positive for another, and that is the widest of several such stretches. But to count as hyperbolic it has to be larger in size than ε₂ in both, and no such range is 0.05 eV wide. Within that stretch it comes nearest at 4.08 eV, where ε is 1.9 + 13i along a, −1.7 + 11i along b and 1.1 + 13i along c.", "These are the figures of the magnetic order that is given, and can change much with that order. The plasma energy and colour can be far off if the moments are false. Correlation, which makes the electrons of a narrow f band heavier, is left out, so the real plasma energies are probably lower. Its magnetic order, with its orbitals, has less symmetry than the structure, and so adds to any difference between polarisations. Domains, or warmth, would average that part out. r²SCAN misplaces the f levels of Np, so the transitions from or to them are unreliable.", "The remaining notes are on the crystal's structure and ground state.", "Its volume ends 7% larger than in the measured structure from which it began, which is beyond the usual error.", "The magnetic order is undecided, since an order that lay near or below parallel spins in rougher runs has no final run on this structure."]}, "run_times": {"this_property": ["r²SCAN single point with independent-particle optics (8 atoms, 490 k-points, 100 empty bands, k·p interpolation between the k-points, spin-polarised): 77 min on 16 vCPUs (AMD EPYC)."]}}